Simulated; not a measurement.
{"formula": "Li3PaI7", "space_group": "Cm", "property": "magnetic ground state among collinear orders", "method": {"name": "r²SCAN+rVV10", "program": "dft", "known_error": "On compounds of Ce, Yb and the actinides in our tests, it told rightly whether a magnet has a net moment or is an antiferromagnet in 29 of 41, and gave moments to 30 of 43 that have no magnetic order. Its competing phases and elements may have used any of our builds. Put on one zero, their energies agreed within 0.13 meV per atom in nine of ten, but about one magnetic run in fifty ended in another state."}, "notes": ["The moments are spins alone, and a site's is that within a sphere whose radius is about 0.4 of its atom's shortest bond.", "The values with spin–orbit coupling rest on a further run, with no atom moved and the spins started along c. All the others leave it out.", "Few compounds of Pa have been made, so a missing competing phase is likelier than usual.", "A partly filled 5f shell has several states in r²SCAN, and a calculation can end in one that is up to 0.1 eV per atom above the lowest, with another gap and another ranking of the magnetic orders.", "The moments on protactinium are the spins alone, without the orbital moment, which opposes the spin and is usually as large or larger. The real moments on protactinium, and their order, may be quite different, or they may vanish.", "r²SCAN puts the filled 5f levels of protactinium too high and the empty ones too low, so the real gap may be much wider than r²SCAN's, as it was by 1.5 to 2 eV in our tests of three dioxides.", "With spin–orbit coupling a gap in r²SCAN+rVV10 is usually too narrow, so it needn't be nearer the real one than the gap without."], "caution": "Some of these results are doubtful; see the notes after them.", "structure": {"cell": {"a": 14.061, "b": 8.47, "c": 9.837, "beta": 130.31}, "sites": [["Li", "2a", 0, 0, 0], ["Li", "4b", 0.0489, 0.266, 0.6627], ["Pa", "2a", 0.504, 0, 0.0928], ["I", "2a", 0.4435, 0, 0.7325], ["I", "2a", 0.5428, 0, 0.4375], ["I", "2a", 0.9602, 0, 0.6883], ["I", "4b", 0.1899, 0.2408, 0.2285], ["I", "4b", 0.3106, 0.2623, 0.9398]], "relaxed_in": "r²SCAN+rVV10", "starting_structure": "a calculated one from the Alexandria database"}, "values": {"magnetic_order": "antiferromagnetic", "kind_of_order_is_decided_in_this_method": true, "net_moment_μB_per_formula_unit": 0.0, "site_moments_μB": {"Pa": [1.03, -1.03]}, "with_spin_orbit": {"sizes_of_spin_moments_μB": {"Pa": 0.95}}, "without_it_on_the_same_k_points": {"sizes_of_spin_moments_μB": {"Pa": 1.03}}, "list_of_orders": [{"order": "the ground state's order (spins opposed in half of the Pa–Pa pairs at 8.21 Å and half at 8.64 Å)", "energy_meV_per_magnetic_atom": -0.5}, {"order": "spins opposed in none of the Pa–Pa pairs at 8.21 Å and all at 8.64 Å", "energy_meV_per_magnetic_atom": -0.4}, {"order": "spins opposed in all of the Pa–Pa pairs at 8.21 Å and none at 8.64 Å", "energy_meV_per_magnetic_atom": -0.2}, {"order": "spins opposed in all of the Pa–Pa pairs at 8.21 Å and all at 8.64 Å", "energy_meV_per_magnetic_atom": -0.2}, {"order": "parallel spins", "energy_meV_per_magnetic_atom": 0}]}, "ground_state": {"method": "r²SCAN+rVV10", "program": "dft", "energy_above_hull_meV_per_atom": 82}, "notes_on_the_results": {"notes": ["By their coarse meshes of k-points, the list's energies can be several meV off.", "Spins are opposed in half of the Pa–Pa pairs at 8.21 Å and in all at 8.47 Å. The spins form alternating (1 1 −1) layers, 6.4 Å apart. With its spins parallel, the net moment is 1.00 μB per formula unit, which counts the spin outside the spheres too. The spins lie 8.2 Å or more apart and hardly couple, so they would be paramagnetic at all but the lowest temperatures.", "This is the lowest state found from ten collinear starts. The list's distances and energies, per Pa, are from rougher runs with fewer k-points, on the structure relaxed from parallel spins. With the full k-points, and relaxed only where that promised a gain, this state lies 0.5 meV per Pa below parallel spins. Relaxing this order promised next to no gain, so its structure is the one to which the parallel start relaxed. The list leaves out the state without moments, which lies at +622.", "The ground state's band edges weren't searched for again with spin–orbit coupling, so its gap with that may be too wide."]}}